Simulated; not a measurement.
{"formula": "BaMgAs2", "space_group": "I4/mmm", "property": "band gap", "method": {"name": "HSE06, without phonons or spin–orbit coupling", "program": "dft", "known_error": "In our tests HSE06 closed several narrow gaps, of up to 0.3 eV, and an optical one of 0.75 eV. A zero can also be false where the real crystal has a lower symmetry."}, "structure": {"cell": {"a": 4.23, "c": 23.799}, "sites": [["Ba", "4e", 0, 0, 0.1094], ["Mg", "4d", 0, 0.5, 0.25], ["As", "4c", 0, 0.5, 0], ["As", "4e", 0, 0, 0.317]], "relaxed_in": "r²SCAN+rVV10", "starting_structure": "a calculated one from the Open Quantum Materials Database"}, "values": {"band_gap_eV": 0.0}, "ground_state": {"method": "r²SCAN+rVV10", "program": "dft", "energy_above_hull_meV_per_atom": 90, "band_gap_eV": 0.0, "magnetic_order": "none"}, "notes_on_the_results": {"notes": ["The valence and conduction bands overlap, by at least 0.22 eV.", "The remaining notes are on the crystal's structure and ground state.", "Another structure of this formula, one from Alexandria in space group Fmm2, lies 46 meV per atom below the crystal."]}, "run_times": {"this_property": ["HSE06 single point with band energies (8 atoms, 147 k-points, bands at 9 k-points): 19 s on 16 vCPUs (AMD EPYC)."]}}